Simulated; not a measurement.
{"material": "amorphous Ga₂O₃", "defect": "interstitial O", "method": "These results are calculated by density functional theory, in the hybrid HSE06 unless a key names another functional. The film is modelled by 6 periodic cells, with no surface, which were chosen from 8 for a low energy and a wide gap. First the learned potential PET-MAD-S 1.6 quenched them from the melt at about 50 K/ps, with springs to keep hot anions from pairing. r²SCAN then aged each by keeping whichever of over 100 local disturbances lowered it, and r²SCAN+rVV10 relaxed it to zero stress. Plain r²SCAN then relaxed its atoms once more. Each site is a random hollow of a cell. The film only relaxes about the defect, and isn't melted or annealed with it. The search can move the defect by a bond or more, and to another place at each charge. Our plane-wave PAW DFT code relaxed each charge at fixed volume and spin, first in r²SCAN (500 eV) from distorted starts and from the neighbouring charges' structures, and then in HSE06 (450 eV) from the best of those, at the k-point (¼, ¼, ¼), with Γ too for the band edges. Spin–orbit coupling and zero-point motion are left out. Charged cells have Kumagai and Oba's correction, and vertical levels that of Gake et al., both in our own code, with the film's dielectric constants from perturbation theory in r²SCAN, at Γ in one to three of its cells.", "known_error": "In our tests, mostly on vacancies, H and main-group guests in oxides and nitrides, a site's thermodynamic level in HSE06 moved by 0.05 eV in VASP at the same structures (root mean square), by 0.2 in a cell four times as large, and by 0.2 with 60% more starts, which moved a mean of six sites by 0.1. Most hardly moved, and a few by 1 eV or more. Those starts moved HSE06's vertical levels by 0.4 eV, and formation energies in both HSE06 and r²SCAN by 0.2, apart from two sites in Si₃N₄. Where we compared them, HSE06's gaps of such cells lay from about 1.5 eV under measured ones (SiO₂ and AlN) to about 1 over (Nb₂O₅), so whether a level near an edge is in a real film's gap isn't settled.", "check_against_measurements": "In HSE06, eleven vertical levels in amorphous oxides were 0.9 eV from measured absorption, photoemission and detrapping energies (root mean square), which misses our bar of 0.6, though an absorption also has the attraction that these leave out. The error in a change was 1.2 eV, against 2.1 for predicting none. HSE06's thermodynamic levels in two silicate glasses failed against redox potentials in melts: under 80% of pairs were in order, and changes were worse than predicting none. A melt compensates each charge and these cells don't, and the errors follow the defect's charge, by about 1 eV for each unit.", "definitions": "A level is the Fermi level at which two relaxed charges are equal in energy, whatever barrier lies between them. A vertical level keeps the atoms of its first charge, and has no attraction between electron and hole. Each method's edges are its own highest filled and lowest empty levels of the same cell with nothing added. They can be tail states, and they and the film's own traps can lie on the miscoordinated atoms that a fast quench leaves. U is the level at which a charge gains an electron less that at which it loses one. It is given only at sites where every carrier is on or beside the defect, so its mean needn't be the difference of the mean levels. A carrier counts as spread if under about half of it lies in a sphere of 15 atoms' volume. So small a cell can't hold a shallow, hydrogen-like state. A state with no unpaired electron is spin-restricted. Each method has its own state of each charge, which is the lowest that it found, except that one with a spread carrier has to be 0.7 eV lower to count, and one with a carrier trapped elsewhere 0.5 eV. Charges that weren't tried can be lower, as the film itself can trap further carriers. A bond is any contact within 0.45 Å of the covalent radii's sum that no third atom bridges at over 80°. Formation energies have the Fermi level at the method's own valence edge, and exchange atoms with O₂ molecules. They leave out what the glass itself gained, where undoing the defect shows a gain. An atom's spin or share is that in its Voronoi cell.", "charges_tried": ["+1", "0", "−1", "−2"], "site": "5 of 6", "place_angstrom": [4.97, 4.89, 9.48], "the_host_cells_atoms_by_number_of_bonds_in_r2scan": {"Ga": {"4": 17, "5": 22, "6": 3}, "O": {"2": 1, "3": 54, "4": 8}}, "structure_before_relaxing_made_from_the_r2scan_host": {"lattice_angstrom": [[10.882, 0.037, -0.084], [0.038, 10.499, -0.013], [-0.081, -0.012, 10.532]], "positions_angstrom": {"Ga1": [6.39, 2.27, 8.42], "Ga2": [7.03, 3.82, 4.78], "Ga3": [2.25, 4.35, 4.91], "Ga4": [0.13, 8.71, 8.74], "Ga5": [3.5, 2.39, 10.21], "Ga6": [4.71, 9.32, 2.86], "Ga7": [4.74, 5.57, 3.38], "Ga8": [6.81, 8.85, 5.44], "Ga9": [7.49, 9.39, 2.06], "Ga10": [9.65, 9.71, 4.56], "Ga11": [5.75, 0.45, 0.28], "Ga12": [3.3, 2.16, 6.96], "Ga13": [8.71, 1.4, 6.09], "Ga14": [9.72, 4.22, 1.78], "Ga15": [6.18, 3.78, 1.15], "Ga16": [8.01, 6.52, 3.33], "Ga17": [10.08, 4.19, 5.67], "Ga18": [5.25, 7.58, 8.38], "Ga19": [0.63, 6.13, 3.08], "Ga20": [3.73, 9.44, 6.24], "Ga21": [4.33, 2.37, 3.46], "Ga22": [3.18, 7.29, 1.44], "Ga23": [5.77, 1.2, 5.47], "Ga24": [9.52, 2.74, 8.77], "Ga25": [3.07, 5.84, 9.56], "Ga26": [6.02, 7.25, 0.77], "Ga27": [4.87, 4.76, 6.8], "Ga28": [2.9, 10.19, 8.76], "Ga29": [0.58, 1.2, -0.06], "Ga30": [8.49, 0.08, 9.2], "Ga31": [8.65, 1.69, 1.49], "Ga32": [2.4, 0.4, 1.94], "Ga33": [0.32, 1.85, 3.88], "Ga34": [8.45, 7.88, 9.49], "Ga35": [7.88, 5.08, 9.71], "Ga36": [0.38, 5.89, -0.16], "Ga37": [10.35, 8.97, 1.28], "Ga38": [7.83, 6.4, 6.58], "Ga39": [0.29, 7.05, 6.09], "Ga40": [1.63, 9.01, 3.83], "Ga41": [1.24, 3.59, 8.26], "Ga42": [2.48, 4.13, 1.76], "O43": [3.3, 8.77, 4.62], "O44": [4.2, 0.75, 2.54], "O45": [6.68, 0.57, 9.2], "O46": [1.09, 10.23, 9.18], "O47": [3.31, 4.25, 0.1], "O48": [1.93, 6.86, 0.17], "O49": [5.47, 10.03, 6.07], "O50": [6.59, 7.87, 9.62], "O51": [7.78, 3.4, 8.97], "O52": [6.71, 4.86, 6.34], "O53": [6.95, 1.89, 6.66], "O54": [4.81, 3.92, 2.36], "O55": [4.06, 1.87, 5.28], "O56": [8.02, 7.46, 4.92], "O57": [10.19, 2.4, 2.28], "O58": [9.59, 5.05, 0.06], "O59": [0.23, 2.86, 9.76], "O60": [0.67, 10.34, 1.18], "O61": [6.36, 7.61, 6.83], "O62": [7.96, 3.42, 1.56], "O63": [9.43, 1.32, -0.16], "O64": [10.18, 0.94, 4.99], "O65": [4.86, 3.08, 7.71], "O66": [0.5, 3.53, 4.64], "O67": [2.97, 9.03, 2.12], "O68": [3.84, 8.72, 7.99], "O69": [7.64, 7.46, 1.82], "O70": [0.21, 8.63, 5.06], "O71": [11.5, 7.93, 2.47], "O72": [10.33, 7.66, 10.18], "O73": [4.34, 5.92, 8.11], "O74": [3.88, 0.43, 10.1], "O75": [8.68, 3.15, 5.12], "O76": [9.2, 9.07, 8.25], "O77": [1.01, 7.71, 7.57], "O78": [4.12, 4.98, 5.07], "O79": [0.69, 4.83, 1.65], "O80": [2.37, 3.75, 6.66], "O81": [9.24, 1.18, 7.84], "O82": [6.21, 2.33, 4.04], "O83": [9.22, -0.9, 2.78], "O84": [6.7, 5.23, 3.6], "O85": [2.81, 5.82, 2.65], "O86": [6.5, 5.37, 0.25], "O87": [10.45, 3.56, 7.34], "O88": [1.27, 6.02, 4.84], "O89": [5.7, 9.27, 1.15], "O90": [4.94, 7.18, 2.47], "O91": [2.6, 3.2, 3.38], "O92": [2.5, 2.25, 8.68], "O93": [1.51, 0.41, 3.61], "O94": [8.66, 9.34, 0.27], "O95": [6.35, 9.35, 3.68], "O96": [9.68, 5.94, 6.08], "O97": [2.8, 0.35, 7.02], "O98": [7.14, 0.73, 1.64], "O99": [4.34, 7.11, -0.1], "O100": [8.36, 6.29, 8.43], "O101": [9.62, 5.59, 3.08], "O102": [5.41, 2.44, 10.53], "O103": [2.17, 1.97, 0.94], "O104": [1.34, 5.28, 8.9], "O105": [8.18, 10.11, 5.59], "O106": [4.97, 4.89, 9.48]}}, "gap_in_hse06_ev": 3.75, "gap_in_r2scan_ev": 2.52, "levels": [{"charges": "+1/0", "above_valence_edge_in_hse06_ev": 1.1, "below_conduction_edge_in_hse06_ev": 2.65, "above_valence_edge_in_r2scan_ev": 0.36}, {"charges": "0/−1", "above_valence_edge_in_hse06_ev": 2.61, "below_conduction_edge_in_hse06_ev": 1.14, "above_valence_edge_in_r2scan_ev": 1.45}, {"charges": "−1/−2", "above_valence_edge_in_hse06_ev": 1.99, "below_conduction_edge_in_hse06_ev": 1.76, "above_valence_edge_in_r2scan_ev": 1.25}, {"charges": "0/−2", "above_valence_edge_in_hse06_ev": 2.3, "below_conduction_edge_in_hse06_ev": 1.45, "above_valence_edge_in_r2scan_ev": 1.35}], "vertical_levels": [{"from_charge": "+1", "to_charge": "0", "above_valence_edge_in_hse06_ev": 3.03, "below_conduction_edge_in_hse06_ev": 0.72}, {"from_charge": "−1", "to_charge": "−2", "above_valence_edge_in_hse06_ev": 3.86, "below_conduction_edge_in_hse06_ev": -0.1, "notes_on_hse06": ["Here it lies within the conduction band."]}, {"from_charge": "−2", "to_charge": "−1", "above_valence_edge_in_hse06_ev": 0.53, "below_conduction_edge_in_hse06_ev": 3.22}], "u_by_charge_in_hse06_ev": {"0": 1.51, "−1": -0.62}, "states_in_hse06": [{"charge": "+1", "unpaired_electrons": 1, "carriers": "on or beside the defect", "lowest_of_the_charges_tried_at_fermi_levels": "below 1.10 eV", "formation_energy_in_hse06_ev": 0.16, "formation_energy_in_r2scan_ev": 0.76, "correction_included_in_hse06_ev": 0.28, "bonds_of_the_added_O": "O at 1.30, Ga at 2.00, Ga at 2.12 Å", "O_atoms_that_moved_over_1.2_angstrom_and_may_have_moved_the_defect": 1, "new_bonds_between_anions": ["O104–O106 at 1.30 Å"], "atoms_with_most_spin": [{"atom": "O104", "spin": 0.57, "from_the_added_atom_angstrom": 1.3, "bonds": "O at 1.30, Ga at 1.98 Å"}, {"atom": "O106", "spin": 0.35}], "unpaired_electrons_tried_in_either_method": [1, 3], "starts": {"HSE06": 1, "r²SCAN": 27}, "largest_force_ev_per_angstrom": 0.035, "relaxed_positions_of_atoms_that_moved_over_0.15_angstrom": {"Ga1": [6.55, 2.21, 8.12], "Ga12": [3.54, 2.01, 6.82], "Ga23": [5.93, 0.9, 5.06], "Ga25": [3.25, 5.78, 9.64], "Ga36": [0.26, 6.01, 0.12], "Ga41": [1.3, 3.19, 7.97], "O48": [1.96, 6.69, 0.07], "O49": [5.58, 10.0, 6.24], "O53": [6.95, 1.88, 6.33], "O55": [4.2, 1.64, 5.13], "O59": [0.31, 2.82, 9.56], "O66": [0.49, 3.59, 4.5], "O80": [2.4, 3.43, 6.46], "O81": [9.08, 1.22, 7.82], "O82": [6.23, 2.33, 3.84], "O87": [10.49, 3.37, 7.13], "O90": [4.96, 7.25, 2.6], "O92": [2.68, 2.13, 8.59], "O95": [6.3, 9.68, 3.83], "O102": [5.3, 2.41, 10.73], "O104": [0.41, 5.43, 8.77], "O106": [1.63, 5.1, 8.45]}}, {"charge": "0", "unpaired_electrons": 0, "carriers": "on or beside the defect", "lowest_of_the_charges_tried_at_fermi_levels": "above 1.10 eV and below 2.30 eV", "formation_energy_in_hse06_ev": 1.26, "formation_energy_in_r2scan_ev": 1.12, "bonds_of_the_added_O": "O at 1.43, Ga at 1.85, Ga at 2.19 Å", "O_atoms_that_moved_over_1.2_angstrom_and_may_have_moved_the_defect": 1, "new_bonds_between_anions": ["O65–O106 at 1.42 Å"], "other_minima": [{"uncorrected_energy_over_this_in_hse06_ev": 0.49, "unpaired_electrons": 0}], "unpaired_electrons_tried_in_either_method": [0, 2], "starts": {"HSE06": 2, "r²SCAN": 30}, "largest_force_ev_per_angstrom": 0.017, "relaxed_positions_of_atoms_that_moved_over_0.15_angstrom": {"Ga1": [6.62, 2.12, 8.5], "Ga5": [3.61, 2.4, 10.09], "Ga12": [3.02, 2.08, 6.77], "Ga23": [5.64, 1.27, 5.55], "Ga27": [4.85, 4.99, 6.67], "O45": [6.76, 0.51, 9.34], "O55": [3.9, 1.76, 5.18], "O65": [4.63, 3.17, 7.21], "O66": [0.4, 3.57, 4.53], "O80": [2.13, 3.68, 6.52], "O97": [2.68, 0.27, 6.96], "O102": [5.39, 2.35, 10.87], "O106": [5.03, 3.07, 8.57]}}, {"charge": "−1", "unpaired_electrons": 1, "carriers": "on or beside the defect", "formation_energy_in_hse06_ev": 3.87, "formation_energy_in_r2scan_ev": 2.57, "correction_included_in_hse06_ev": 0.08, "bonds_of_the_added_O": "Ga at 1.86, Ga at 1.91 Å", "O_atoms_that_moved_over_1.2_angstrom_and_may_have_moved_the_defect": 2, "atoms_with_most_spin": [{"atom": "O106", "spin": 0.5}, {"atom": "O65", "spin": 0.49, "from_the_added_atom_angstrom": 2.2, "bonds": "Ga at 1.91, Ga at 1.97, Ga at 2.03 Å"}], "other_minima": [{"uncorrected_energy_over_this_in_hse06_ev": 0.28, "unpaired_electrons": 1}], "unpaired_electrons_tried_in_either_method": [1], "starts": {"HSE06": 2, "r²SCAN": 27}, "largest_force_ev_per_angstrom": 0.012, "relaxed_positions_of_atoms_that_moved_over_0.15_angstrom": {"Ga6": [4.82, 9.5, 2.7], "Ga8": [6.68, 8.89, 5.37], "Ga10": [9.47, 9.6, 4.58], "Ga12": [3.07, 2.02, 6.93], "Ga20": [3.53, 9.4, 6.23], "Ga23": [5.53, 1.31, 5.79], "Ga27": [4.86, 4.93, 6.78], "Ga40": [1.51, 9.01, 3.93], "O43": [2.94, 8.45, 4.86], "O49": [5.21, 10.01, 5.71], "O55": [3.84, 1.94, 5.25], "O64": [10.03, 0.86, 4.91], "O65": [4.74, 1.43, 7.66], "O66": [0.51, 3.4, 4.73], "O68": [3.9, 8.9, 8.02], "O70": [0.05, 8.57, 5.08], "O73": [4.24, 6.11, 8.03], "O82": [6.08, 2.36, 4.23], "O95": [6.39, 9.22, 3.55], "O97": [2.43, 0.25, 6.94], "O106": [4.97, 3.54, 8.02]}}, {"charge": "−2", "unpaired_electrons": 0, "lowest_of_the_charges_tried_at_fermi_levels": "above 2.30 eV", "formation_energy_in_hse06_ev": 5.86, "formation_energy_in_r2scan_ev": 3.82, "correction_included_in_hse06_ev": 0.48, "bonds_of_the_added_O": "Ga at 1.80, Ga at 1.91, Ga at 2.08 Å", "O_atoms_that_moved_over_1.2_angstrom_and_may_have_moved_the_defect": 2, "unpaired_electrons_tried_in_either_method": [0], "starts": {"HSE06": 2, "r²SCAN": 16}, "largest_force_ev_per_angstrom": 0.015, "relaxed_positions_of_atoms_that_moved_over_0.15_angstrom": {"Ga1": [6.18, 2.23, 8.36], "Ga6": [4.85, 9.56, 2.71], "Ga8": [6.62, 8.85, 5.32], "Ga9": [7.55, 9.32, 1.9], "Ga10": [9.36, 9.55, 4.59], "Ga12": [3.39, 2.2, 7.08], "Ga18": [5.21, 7.74, 8.36], "Ga20": [3.43, 9.47, 6.22], "Ga23": [5.51, 1.18, 5.8], "Ga27": [4.88, 4.98, 6.8], "Ga28": [3.03, 10.5, 8.65], "Ga33": [0.19, 1.75, 3.91], "Ga40": [1.42, 9.02, 3.97], "O43": [2.75, 8.38, 4.98], "O49": [5.07, 9.93, 5.44], "O55": [3.93, 2.05, 5.31], "O64": [9.95, 0.82, 4.87], "O65": [4.79, 1.04, 7.68], "O66": [0.5, 3.37, 4.73], "O67": [3.1, 9.05, 2.26], "O68": [3.85, 8.91, 7.98], "O70": [-0.04, 8.56, 5.11], "O73": [4.24, 6.16, 8.05], "O74": [3.84, 0.43, 10.27], "O82": [6.14, 2.3, 4.19], "O88": [1.15, 5.86, 4.89], "O90": [4.98, 7.04, 2.39], "O95": [6.44, 9.19, 3.49], "O97": [2.43, 0.39, 6.9], "O105": [7.96, 10.1, 5.65], "O106": [4.85, 3.49, 7.83]}}]}